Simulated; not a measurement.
{"fragment": "SiBr2N(CH3)2", "formula": "SiC2H6NBr2", "face": "NbSi₂(10-12)", "about": "Part of a network of reactions for the thermal atomic layer deposition of NbSi2 on itself. The slab was cut from the crystal at rev-vdW-DF2's lattice (a = 4.810, c = 6.607 Å), and is 7.6 Å thick, with its lowest 52% of atoms held and Si outermost. In rev-vdW-DF2 it had the lowest surface energy, by only 1 to 3%, of 24 endings of 6 low-index faces that aren't polar, each in its smallest cell, at chemical potentials midway between those of the film's equilibria with its two neighbouring solids. In rev-vdW-DF2's tests of this slab with Cl, CO and an adatom, a finer k-mesh than the energies' moved an energy of adsorption by up to 0.006 eV (0.5%), a wider cell (where the site was the same) by 0.01 eV (1.0%), and more held layers by 0.03 eV (2.5%), where the percentages are of those energies' mean size.", "method": "Plane-wave PAW DFT. rev-vdW-DF2 made the structures and vibrations, from starts that learned potentials proposed, and r²SCAN+rVV10, optB88-vdW and RPBE are single points on those structures. optB88-vdW is close kin to rev-vdW-DF2, so their agreement shows little, and RPBE has no dispersion, so it binds large fragments too weakly. A star marks what is adsorbed. Each fragment is alone in its cell on a clean face, where a film that grows is crowded and rough. Energies are electronic, with no zero-point energy unless they say so. The slab is Nb27Si60, with its lowest 45 atoms held, in a cell of 1.53 nm² by 25 Å, with a dipole correction. Its k-mesh is 2×2 shifted for structures and 3×3 shifted for energies, which are extrapolated from a Gaussian smearing of 0.2 eV. Each energy had a search for lower electronic states. rev-vdW-DF2's also tested for a magnet, and the other methods have spin only where it found one. Free molecules and solids were relaxed in rev-vdW-DF2 too, in cells and meshes of their own, and each method has one cutoff for them and the slab. Atoms count as bonded within 1.22 times the sum of their covalent radii plus 0.1 Å, and hollows of different stacking aren't told apart. Wavenumbers are with the slab held still, so by the reduced mass the stretch of a bond to one of its atoms is too low, by up to about half where that atom is much the lighter.", "search": "The learned potential PET-MAD relaxed 112 starts, which were made by docking it at random sites. It then tried 96 changes to the lowest. Another learned potential relaxed 144 more starts. DFT relaxed 5 of the proposed structures.", "known_errors": ["Against 9 binding energies of H, O and small molecules on Ru, Rh and Ir, derived from measurements, the mean absolute error was 0.33 eV (29% of the mean size) in rev-vdW-DF2, 0.49 (43%) in r²SCAN+rVV10, 0.33 (29%) in optB88-vdW and 0.29 (25%) in RPBE. In rev-vdW-DF2, all of them were too strong. RPBE's error is mostly that of NH₃ and two alkanes, which it binds too weakly or not at all. In rev-vdW-DF2, 7 differences between them of over 0.2 eV (0.61 on average) were 25% off, and 100% had the right sign. So rev-vdW-DF2 missed our pass mark (0.2 eV and 25%, with differences under 50% off and 85% right in sign). Trends between faces are barely tested. No measured case had a halogen, a precursor or a large ligand, or was on Mo or a compound.", "A random 75 early fragments were searched again, about three times as hard and from another seed. In rev-vdW-DF2 that found a state over 0.1 eV lower (3% of a mean formation energy) in 6 of them, by at most 0.8 eV. The larger ones among them had had about 50 to 65 starts on PET-MAD, where later ones have 112."], "first_starts_that_became_something_else_on_PET-MAD": {"SiBrN(CH3)2* + Br*": 28, "SiN(CH3)2* + 2 Br*": 6}, "formation_energy_eV": {"reaction": "2 CH4(g) + NH3(g) + SiH4(g) + 2 HBr(g) → SiBr2N(CH3)2* + 5.5 H2(g)", "rev-vdW-DF2": -1.87, "r²SCAN+rVV10": -1.76, "optB88-vdW": -1.95, "RPBE": 0.17, "range": "2.12 eV, 147% of their mean size (0.19 eV without RPBE)", "signs": "differ, but only by RPBE's"}, "in_rev-vdW-DF2": {"bonded": "N to 1 Si; Si to 1 Nb and 1 Si", "bonds_to_the_slab_Å": {"N5–Si(s)": [1.94], "Si10–Nb(s)": [2.61], "Si10–Si(s)": [2.67]}, "own_bonds_Å": {"C1–N5": 1.49, "N5–C6": 1.49, "N5–Si10": 1.95, "Si10–Br11": 2.29, "Si10–Br12": 2.28}, "bader_charge_e": -0.58, "bader_charges_e": {"C1": 0.28, "N5": -1.5, "C6": 0.27, "Si10": 1.45, "Br11": -0.64, "Br12": -0.65}, "work_function_eV": {"clean": 4.98, "with_it": 4.75}, "d_band_centre_of_the_bonded_atoms_when_clean_eV": 0.64, "largest_move_of_a_slab_atom_Å": 0.18, "poses_and_their_eV_above_it_on_the_structures_mesh": [["N to 1 Si; Si to 1 Nb and 1 Si", 0.0], ["N to 1 Si; Si to 1 Nb and 1 Si; Br to 1 Nb", 0.06], ["N to 1 Si; Si to 1 Nb and 1 Si; Br to 1 Nb", 0.14], ["N to 1 Si; Si to 1 Nb and 1 Si; Br to 1 Nb", 0.21]], "structure_Å": "C1 0.00 0.00 2.59; H2 -0.11 0.16 3.68; H3 0.27 -1.05 2.40; H4 0.79 0.65 2.21; N5 -1.29 0.29 1.92; C6 -2.32 -0.66 2.41; H7 -1.99 -1.69 2.20; H8 -2.45 -0.52 3.49; H9 -3.28 -0.48 1.91; Si10 -1.98 2.11 1.78; Br11 -0.22 3.26 2.71; Br12 -3.49 2.27 3.48; Si(s) -1.22 0.29 -0.03; Nb(s) -2.75 2.31 -0.71"}, "doubts": ["Some of these results are doubtful; see the notes after them."], "notes_on_the_results": {"doubts": ["In DFT 1 of its 5 starts didn't stay whole, and the lowest of those became SiBrN(CH3)2* + Br*, so this minimum may be a high and short-lived one, whose energy is no guide to how strongly the face binds it."]}, "run_times": ["a search for a fragment's poses with the learned potential PET-MAD (99 atoms): 891 s on 16 vCPUs (AMD EPYC).", "relaxations with a learned potential, and not DFT (99 atoms): 21 s on one shared H100.", "rev-vdW-DF2 relaxation of a slab, 6 runs (87 to 99 atoms): 33 to 498 s each on 16 vCPUs (AMD EPYC, Intel Xeon).", "rev-vdW-DF2 single point on a slab, with a search for lower electronic states, 4 runs (87 to 99 atoms): 16 to 242 s each on 16 vCPUs (AMD EPYC).", "r²SCAN+rVV10 single point on a slab, with a search for lower electronic states, 2 runs (87 to 99 atoms): 89 to 225 s each on 16 vCPUs (AMD EPYC).", "optB88-vdW single point on a slab, with a search for lower electronic states, 2 runs (87 to 99 atoms): 48 to 49 s each on 16 vCPUs (AMD EPYC).", "RPBE single point on a slab, with a search for lower electronic states, 2 runs (87 to 99 atoms): 24 to 49 s each on 16 vCPUs (AMD EPYC).", "rev-vdW-DF2 force constants of an adsorbate by finite differences in the DFT code, 2 runs (99 atoms): 841 to 1,472 s each on 16 vCPUs (Intel Xeon)."]}